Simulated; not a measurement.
{"formula": "Sr2CoWO6", "space_group": "C2/m", "property": "magnetic ordering temperature, exchange couplings and magnons", "method": {"name": "r²SCAN+U (U = 2.3 eV on Co and 3 eV on W) fit to collinear orders' energies, with a classical Monte Carlo", "program": "The DFT code and UppASD 6.0.2", "known_error": "On oxides and fluorides with a U it was mostly too low, and came within a quarter of the measured ordering temperature for 7 of 9 in our first test but only 1 of 11 in a second, where it gave 0.1 to 2 times the measured one, and it was far too high for a ferromagnetic iodide."}, "notes": ["The couplings are from the energies of collinear orders, with the relaxed crystal held. 18 runs were made, in cells of up to 40 atoms. The k-meshes have 16 to 36 points.", "The magnons are from linear spin-wave theory without anisotropy.", "The Curie–Weiss temperature is much rougher than an ordering temperature, and can have the wrong sign where couplings compete.", "A coupling's neighbours are the number of such pairs that an atom of its first site has, on average.", "With the same couplings, quantum spins S would have mean-field and Curie–Weiss temperatures (S + 1)/S times as large as these classical ones.", "With a U the couplings and magnons may still be too strong. Classical spins order too low, which can hide that in the temperature.", "The values leave out spin–orbit coupling.", "The remaining notes are on the crystal's structure and ground state.", "A measured crystal that otherwise matches it is reported with a distortion to a lower symmetry, which the calculated one lacks.", "In our tests on oxides, the gap in r²SCAN with a U missed measured ones by 0.5 eV on average, and was about as often too wide as too narrow.", "r²SCAN+U can choose the wrong magnetic order, or give one to a crystal that really has none."], "structure": {"cell": {"a": 9.719, "b": 5.596, "c": 5.647, "beta": 125.54}, "sites": [["Sr", "4i", 0.2512, 0, 0.7467], ["Co", "2a", 0, 0, 0], ["W", "2d", 0, 0.5, 0.5], ["O", "4i", 0.2608, 0, 0.2042], ["O", "8j", 0.03, 0.2595, 0.2917]], "relaxed_in": "r²SCAN+U (U = 2.3 eV on Co and 3 eV on W)", "starting_structure": "a calculated one from the Materials Project"}, "values": {"neel_temperature_K": 26, "mean_field_temperature_K": 34, "curie_weiss_temperature_K": -35, "model_keeps_the_order": true, "magnon_bandwidth_meV": 5.9, "fastest_magnon_speed_km_per_s": 4.2, "mean_spins_with_what_they_induce_μB": {"Co": 3.0}, "chief_couplings": [{"pair": "Co–Co", "distance_Å": 5.61, "neighbours": 4, "spins": "opposed", "J_meV": -0.13}, {"pair": "Co–Co", "distance_Å": 5.61, "neighbours": 4, "spins": "parallel", "J_meV": -0.03}, {"pair": "Co–Co", "distance_Å": 7.91, "neighbours": 2, "spins": "opposed", "J_meV": -1.3}, {"pair": "Co–Co", "distance_Å": 7.95, "neighbours": 4, "spins": "opposed", "J_meV": -1.45}]}, "measured": ["Measured on Sr(Co0.5W0.5)O3 (alloy, perovskite, I4/m): Néel temperature 22 K."], "ground_state": {"method": "r²SCAN+U", "program": "dft", "energy_above_hull_meV_per_atom": 0, "magnetic_order": "antiferromagnetic"}, "notes_on_the_results": {"notes": ["They are fitted to E = −Σ J e·e over pairs of unit vectors, so a positive J favours parallel spins. There are 6 couplings, out to 8.0 Å, which take in those of longer bonds. Of the couplings, 2 are too small to tell from none, and taken as none. The fit misses the energies by 0.06 meV per spin, where those energies span 8.9 meV per spin.", "All of one atom's couplings add up to: Co +8.75 meV. In such a sum each counts as positive where it favours this order. In the model, parallel spins lie 8.9 meV per spin above this order, with the structure held.", "In the model this order is stable against every small turn, so no spiral, canting or other order lies lower."]}, "run_times": {"this_property": ["r²SCAN+U single point, 6 runs (20 atoms, spin-polarised): from 18 s to 24 s (both of those: 32 k-points) on 4 vCPUs, summing to 2.2 min.", "r²SCAN+U single point, 12 runs (spin-polarised): from 6 s (20 atoms, 36 k-points) to 32 s (40 atoms, 16 k-points) on 16 vCPUs (AMD EPYC), summing to 4.0 min.", "UppASD, classical Heisenberg Monte Carlo temperature scan with the model's ground state and spin waves (2 spins and 14 couplings per cell, supercells of some thousands of spins): 16 s on 16 vCPUs (Intel Xeon).", "Together these used 77 vCPU-minutes."]}}